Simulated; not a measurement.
{"formula": "Li3LuBr6", "space_group": "C2", "property": "band gap", "method": {"name": "HSE06, without phonons or spin–orbit coupling, but for the values that name the coupling", "program": "dft"}, "notes": ["The change that spin–orbit coupling makes to the gap is from HSE06 made self-consistent with it.", "Coordinates of k are in the reciprocal axes of the conventional cell."], "values": {"band_gap_eV": 5.7, "gap_type": "indirect", "valence_top_at": "Γ", "conduction_bottom_at": "zone-boundary point k = (0.5, 0.5, −0.5)", "least_direct_gap_eV": 5.77, "least_direct_gap_at": "zone-boundary point k = (0, 1, 0)", "band_gap_with_spin_orbit_eV": 5.51, "least_direct_gap_with_spin_orbit_eV": 5.72}, "structure": {"cell": {"a": 6.766, "b": 11.685, "c": 6.739, "beta": 109.75}, "sites": [["Li", "2a", 0, 0, 0], ["Li", "2a", 0, 0.3388, 0], ["Li", "2b", 0, 0.5057, 0.5], ["Lu", "2a", 0, 0.6694, 0], ["Br", "4c", 0.241, 0.502, 0.2509], ["Br", "4c", 0.2505, 0.8371, 0.2396], ["Br", "4c", 0.2484, 0.164, 0.2426]], "relaxed_in": "r²SCAN+rVV10", "starting_structure": "a calculated one, made by putting other elements into a structure from the Materials Project or the Crystallography Open Database and relaxing it with the learned potential PET-OMat"}, "ground_state": {"method": "r²SCAN+rVV10", "program": "dft", "energy_above_hull_meV_per_atom": 1, "band_gap_eV": 4.92, "magnetic_order": "none"}, "notes_on_the_results": {"on_the_method": {"known_error": "In our tests on ten ionic halides to which it gave 4 to 6 eV, HSE06 was 1.1 to 2.6 eV narrower than the measured band gap."}}, "run_times": {"this_property": ["HSE06 single point with band energies (10 atoms, 3×3×3 k-mesh, bands at 6 k-points): 14 s on 16 vCPUs (AMD EPYC).", "r²SCAN+SOC single point with band energies (10 atoms, 3×3×3 k-mesh, with a search for the band edges over many further k-points): 9 s on 16 vCPUs (AMD EPYC).", "HSE06+SOC single point with band energies (10 atoms, 3×3×3 k-mesh, bands at 2 k-points): 80 s on 16 vCPUs (AMD EPYC).", "r²SCAN single point, 2 runs (10 atoms): 10 s (36 k-points) and 22 s (180 k-points) on 4 vCPUs.", "r²SCAN single point with band energies, 2 runs (10 atoms, 36 k-points): 12 s (bands at 18 k-points) and 21 s (bands at 68 k-points) on 4 vCPUs (Intel Xeon).", "Together these used 32 vCPU-minutes."]}}